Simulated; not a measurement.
{"formula": "Ga7AlO12", "space_group": "P-1", "property": "surface energy and band edges", "of": {"face": "(0 0 1)", "termination": "O, with 2 Ga at 0.15 Å, O at 0.27 Å and 2 O at 0.83 Å beneath it as cut"}, "method": {"name": "r²SCAN on a slab, with HSE06 for the band edges that are marked so", "program": "dft", "known_error": "In our tests on ten faces, ionisation energies were on average 0.4 eV off in HSE06 and 0.8 in r²SCAN, and up to 1.1 and 1.7 too low (MgO), and seven faces' affinities 0.3 and 0.4 eV off on average, and up to 0.9 and 1.2; the surface energy is untested."}, "notes": ["The band edges are the crystal's own, and leave out the face's states in the gap.", "The cut breaks 15.3 Ga–O (1.83 to 2.01 Å) and 3.8 Al–O (2.00 Å) bonds per nm², for the two new faces together.", "The slab is bare and stoichiometric. A learned potential (PET-OMat) chose its cut and starting positions, from which r²SCAN relaxed it, with its middle held. A reconstruction may have been missed.", "The remaining notes are on the crystal's structure and ground state.", "The gap in r²SCAN is typically 20 to 30% too narrow, by our tests."], "caution": "Some of these results are doubtful; see the notes after them.", "structure": {"cell": {"a": 7.48, "b": 7.593, "c": 8.363, "alpha": 72.73, "beta": 75.3, "gamma": 67.4}, "sites": [["Ga", "2i", 0.0273, 0.291, 0.2881], ["Ga", "2i", 0.0935, 0.0899, 0.7048], ["Ga", "2i", 0.1635, 0.6586, 0.0444], ["Ga", "2i", 0.2259, 0.4576, 0.4614], ["Ga", "2i", 0.2768, 0.0415, 0.0368], ["Ga", "2i", 0.3427, 0.8434, 0.4545], ["Ga", "2i", 0.4102, 0.4113, 0.7969], ["Al", "2i", 0.4709, 0.21, 0.2102], ["O", "2i", 0.0376, 0.3103, 0.5267], ["O", "2i", 0.0516, 0.276, 0.0557], ["O", "2i", 0.1235, 0.8831, 0.618], ["O", "2i", 0.1249, 0.8677, 0.1315], ["O", "2i", 0.197, 0.4721, 0.6954], ["O", "2i", 0.2207, 0.4358, 0.2195], ["O", "2i", 0.2924, 0.0622, 0.2753], ["O", "2i", 0.3099, 0.0189, 0.8047], ["O", "2i", 0.3752, 0.6338, 0.3697], ["O", "2i", 0.3802, 0.6229, 0.878], ["O", "2i", 0.4496, 0.2231, 0.4359], ["O", "2i", 0.4619, 0.1936, 0.9779]], "relaxed_in": "r²SCAN", "starting_structure": "an ordered model of a disordered alloy, made by putting other elements into a structure from the Materials Project or the Crystallography Open Database and relaxing it with the learned potential PET-OMat", "slab": {"atoms": 120, "thickness_A": 23.7, "surface_cell": {"a": 7.48, "b": 7.59, "gamma": 67.4}}}, "values": {"surface_energy_J_per_m2": 1.71, "ionisation_energy_eV": 7.38, "electron_affinity_eV": 4.15, "ionisation_energy_hse06_eV": 8.17, "electron_affinity_hse06_eV": 3.79, "gap_at_face_eV": 2.87, "filled_surface_states_above_valence_top_eV": 0.36, "tensile_surface_stress_averaged_over_directions_N_per_m": 0.1, "outer_atoms_move_out_from_slab_middle_A": {"O": 0.01}}, "ground_state": {"method": "r²SCAN", "program": "dft", "energy_above_hull_meV_per_atom": 2, "magnetic_order": "none"}, "notes_on_the_results": {"notes": ["Relaxing forms new Ga–O bonds of 1.93 Å in place of severed ones.", "It moves Ga atoms by up to 1.2 Å, so the values are of a face that has rearranged, and may no longer end as it was cut.", "Another cut of this face gives 1.66 J/m²."]}, "run_times": {"this_property": ["The learned potential PET-OMat, first guess at the structure, which DFT may not use (40 atoms): 9 s on 4 vCPUs (AMD EPYC).", "The learned potential PET-OMat, screening and relaxations of candidate slabs, 4 runs: from 95 s (at most 128 atoms, 1 face) to 7.7 min (at most 200 atoms, 3 faces) on 16 vCPUs (Intel Xeon), summing to 18 min.", "r²SCAN relaxation in a fixed cell, 10 runs (cell with vacuum): from 24 s (80 atoms, 6 k-points, 5 steps) to 46 s (120 atoms, 4 k-points, 5 steps) on 16 vCPUs (AMD EPYC), summing to 5.8 min.", "r²SCAN single point, 18 runs: from 8 s (40 atoms, 36 k-points) to 43 s (120 atoms, 9 k-points, cell with vacuum) on 16 vCPUs (AMD EPYC), summing to 6.7 min.", "r²SCAN single point with band energies, 7 runs: from 7 s (40 atoms, 18 k-points, bands at 1 k-point) to 99 s (120 atoms, 9 k-points, bands at 20 k-points, cell with vacuum) on 16 vCPUs (AMD EPYC), summing to 7.8 min.", "HSE06 single point with band energies (40 atoms, 18 k-points, bands at 1 k-point): 43 s on 16 vCPUs (AMD EPYC).", "HSE06 single point, 5 runs (80 atoms, 4 k-points, cell with vacuum): 61 to 92 min each on 16 vCPUs (AMD EPYC), summing to 6.4 h.", "Together these used 112 vCPU-hours.", "These runs were for 5 cuts of its faces together."]}}